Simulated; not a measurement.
{"subject": "Diffusion of one F adatom on Zr(0001)", "series": ["Adatoms on Zr(0001), in which the adatom changes", "F adatoms on metals' close-packed faces, in which the substrate's metal changes"], "substrate": "The cell has Zr₆₄ and one adatom, in 12.74 × 12.74 Å at 60°, and is 22.8 Å high. It was cut from the hcp crystal (a = 3.185 Å in PBEsol, and r²SCAN+rVV10's c/a of 1.589), with close-packed rows along x, and its lowest 32 atoms are held. The clean slab was relaxed in each semilocal method, also from one random shake, which found nothing lower by over 0.02 eV. No other reconstruction was tried, whatever the real face does.", "method": {"PBEsol": "Plane-wave PAW in the DFT code, with a cutoff of 510 eV (the middle of a smooth one), 3 × 3 k-points centred on Γ, Gaussian smearing of 0.15 eV extrapolated to zero, and a dipole correction. Sites and saddles were run without spin, unless a test of each found a lower magnetic state. Each site and saddle is converged to 0.03 eV/Å on DFT's own forces, and each saddle's DFT curvature along its path is negative or nearly zero, unless a doubt says otherwise. Forces had an SCF tolerance of 1e-6 eV an atom, which is looser than the default. Each energy had the default, and the program's search for lower electronic states. In a magnetic slab that search keeps the order of the slab's moments.", "r²SCAN+rVV10": "Converged in the same way at its own lattice constant (+1.5%), with a cutoff of 570 eV. Its points began at PBEsol's, and it had no search of its own for other sites or paths.", "RPBE": "Converged in the same way at its own lattice constant (+2.4%), with a cutoff of 510 eV. Its points began at PBEsol's, and it had no search of its own for other sites or paths.", "search": "The learned potential PET-MAD-S v1.6.0, corrected to this case's 30 PBEsol points, proposed the structures. From 6 unlike places it found 3 sites and traced 2 paths between sites. Exchange with the surface's atoms isn't covered. Every energy here is DFT's, but which sites a saddle joins, and the stability of each point in other directions, rest on that corrected potential.", "left_out": "The energies have no zero-point or thermal part, and no spin–orbit coupling. The cell is neutral, and the surface has no defects but those named."}, "known_errors": ["Against 87 measured barriers on flat faces, mostly of metals, r²SCAN+rVV10's median error is 26% (0.08 eV), more often too high than too low, which misses our mark of 20%. Between cases that share an adatom or a substrate and differ by over 0.1 eV, it has the right order in 169 of 186 pairs, with a mean error of 47% of the mean difference. The measurements have errors too, and those of different laboratories sometimes differ severalfold. On the 67 that all three have, the median errors are 25% in r²SCAN+rVV10, 26% in PBEsol and 19% in RPBE.", "Against 26 measured adsorption energies of metal atoms, nearly all on metals, r²SCAN+rVV10's median error is 26% (0.53 eV; always guessing the measured median gives 15%), and it binds too strongly in 21. That misses our mark of 10%.", "A harder search from other starts, begun on another potential, was made for 24 random cases of this sort. It changed none of 31 barriers by over 0.03 eV, and 2 more had a value in only one of the searches. Rearranged structures are only met by chance, and it met one over 0.1 eV below the usual search's lowest in 1 of those cases. In one its lowest site was 1.6 eV (20%) higher.", "In 15 random cases on flat metals, two more layers with a finer k-mesh and more vacuum changed barriers by a mean of 0.01 eV (2% of their mean size) and at most 0.03 eV, and adsorption energies by a mean of 0.04 eV (1% or less of their mean size) and at most 0.14 eV. In 1 case the larger cell gave no barrier. In one more the two cells' lowest sites were unlike structures, 2.8 eV apart.", "In 11 random cases on flat metals, a wider cell changed barriers by a mean of 0.01 eV (3% of their mean size) and at most 0.07 eV, and adsorption energies by a mean of 0.04 eV (1% of their mean size) and at most 0.11 eV. In one more the two cells' lowest sites were unlike structures, 1.1 eV apart."], "meanings": "An adsorption energy is from the clean slab and the free atom, and is negative where the atom binds. A barrier for hopping is the highest saddle on the lowest route that was found from the adatom's lowest site to a copy of it, less that site's energy. A structure counts as rearranged, and not as a site, if an atom of the slab has left its place, or if the adatom lies over 2 Å below where it would touch the slab from above (by covalent radii).", "doubts": ["Some of these results are doubtful; see the notes after them."], "energies_eV": {"barrier for hopping, in the easiest direction": {"PBEsol": 0.301, "r²SCAN+rVV10": 0.45, "RPBE": 0.271}, "adsorption energy": {"PBEsol": -6.777, "r²SCAN+rVV10": -6.68, "RPBE": -6.136}}, "agreement_between_methods": ["The barrier for hopping spans 0.179 eV among these 3 methods, or 53% of their mean size.", "The adsorption energy spans 0.641 eV among these 3 methods, or 10% of their mean size.", "They agree on the sign of each energy that more than one of them gives."], "rates_per_second": {"about": "At 25, 100, 250 and 400 °C, for crossing one copy of that saddle from the site that its barrier counts from, by transition-state theory with no tunnelling or recrossing. Every method takes PBEsol's prefactors, which treat the adatom alone, on a held slab, as a quantum harmonic oscillator. The prefactors haven't been checked against measurements, and an error of 0.1 eV in a barrier changes a rate 49-fold at 25 °C and 5.6-fold at 400 °C.", "hopping, in the easiest direction": {"prefactor": "4.9e12, 4.9e12, 4.9e12, 4.9e12 (from vibrations of 6.9, 6.9 and 9.4 THz at the site, and 8.5 and 10.7 THz across the saddle)", "PBEsol": "4.0e7, 4.2e8, 6.1e9, 2.7e10", "r²SCAN+rVV10": "1.2e5, 4.1e6, 2.2e8, 2.1e9", "RPBE": "1.3e8, 1.1e9, 1.2e10, 4.6e10", "fastest_over_slowest": "1.1e3, 2.6e2, 53, 22"}}, "routes_in_PBEsol": {"barrier for hopping, in the easiest direction": "Routes of this height span the whole plane. On the corrected potential one of them has 2 moves, of 1.9 and 1.9 Å, and advances by (1.6, 2.8) Å."}, "sites_and_saddles_in_PBEsol": {"lowest site": {"place": "an fcc hollow (above no atom of the second layer)", "nearest_neighbours_A": "3 Zr at 2.23", "height_over_the_clean_slab's_outermost_atom_A": 1.25, "most_displaced_atom_of_the_slab": "Zr, by 0.07 Å", "adatom's_Hirshfeld_moment_muB": 0.0, "change_in_the_work_function_eV": -0.08, "atoms_around_the_adatom_A": "F 0.00 0.00 0.00; Zr -1.63 0.94 -1.20; Zr 0.00 -1.88 -1.20; Zr 1.63 0.94 -1.20; Zr 0.00 3.73 -1.29; Zr -3.23 -1.87 -1.29; Zr 3.23 -1.87 -1.29; Zr 0.00 1.82 -3.62; Zr 1.57 -0.91 -3.62; Zr -1.58 -0.91 -3.62"}, "saddle of the hop": {"energy_over_the_lowest_site_eV": 0.301, "place": "a bridge", "nearest_neighbours_A": "2 Zr at 2.14", "height_over_the_clean_slab's_outermost_atom_A": 1.51, "most_displaced_atom_of_the_slab": "Zr, by 0.15 Å", "adatom's_Hirshfeld_moment_muB": 0.0, "change_in_the_work_function_eV": -0.05, "adatom's_rough_share_of_the_motion_along_the_path": 0.91, "atoms_around_the_adatom_A": "F 0.00 0.00 0.00; Zr 1.63 -0.14 -1.39; Zr -1.62 -0.14 -1.39; Zr 0.00 2.68 -1.51; Zr 0.00 -3.06 -1.57; Zr 0.00 0.75 -3.82"}, "other site 1": {"energy_over_the_lowest_site_eV": 0.135, "place": "an hcp hollow (above an atom of the second layer)", "nearest_neighbours_A": "3 Zr at 2.25", "height_over_the_clean_slab's_outermost_atom_A": 1.47, "most_displaced_atom_of_the_slab": "Zr, by 0.16 Å", "adatom's_Hirshfeld_moment_muB": 0.0, "change_in_the_work_function_eV": -0.1, "atoms_around_the_adatom_A": "F 0.00 0.00 0.00; Zr 1.57 -0.91 -1.32; Zr 0.00 1.81 -1.32; Zr -1.57 -0.91 -1.32; Zr 0.00 0.00 -3.78; Zr 3.17 1.83 -1.57; Zr 0.00 -3.66 -1.57; Zr -3.17 1.83 -1.57"}}, "clean_surface": {"work_function_eV": {"PBEsol": 4.28, "r²SCAN+rVV10": 4.06, "RPBE": 4.03}, "top_layer's_d_band_centre_from_the_Fermi_level_eV": {"PBEsol": {"Zr": 1.35}}, "largest_Hirshfeld_moment_of_an_atom_muB": {"PBEsol": 0.0, "r²SCAN+rVV10": 1.06, "RPBE": 0.62}}, "free_atom": {"moment_muB": {"PBEsol": 1.0, "r²SCAN+rVV10": 1.0, "RPBE": 1.0}}, "notes_on_the_results": {"doubts": ["For the lowest site, saddle of the hop, other site 1 and clean slab, the program warned in RPBE that it couldn't confirm the electronic state as the lowest.", "The clean slab is magnetic in r²SCAN+rVV10 (up to 1.06 μB on an atom) and RPBE (up to 0.62 μB on an atom), but not in PBEsol. That magnetism may be an error of the functional, which its values then carry."]}, "run_times": ["r²SCAN+rVV10 relaxation of a bulk metal in the DFT code (2 atoms): 15 s on 8 vCPUs (AMD EPYC).", "r²SCAN+rVV10 relaxation of a clean slab (64 atoms): 4,417 s on 16 vCPUs (AMD EPYC).", "PBEsol relaxation of a bulk metal in the DFT code (2 atoms): 10 s on 8 vCPUs (AMD EPYC).", "PBEsol relaxation of a clean slab, 2 runs (64 atoms): 70 to 541 s each on 16 vCPUs (AMD EPYC).", "search for sites and paths on the learned potential PET-MAD-S v1.6.0 (65 atoms): 81 s on 8 vCPUs (Intel Xeon).", "PBEsol single points that steer the search in the DFT code, 2 runs (65 atoms): 15 to 17 s each on one H100.", "search for sites and paths on the learned potential PET-MAD-S v1.6.0, corrected to the DFT points so far, 3 runs (65 atoms): 89 to 141 s each on 8 vCPUs (Intel Xeon).", "PBEsol points that settle a minimum, and its search for lower states, in the DFT code, 3 runs (65 atoms): 43 to 50 s each on one H100.", "PBEsol points that settle a saddle, and its search for lower states, in the DFT code, 3 runs (65 atoms): 47 to 87 s each on one H100.", "PBEsol single point of a clean slab, with the search for lower states, in the DFT code (64 atoms): 24 s on one H100.", "PBEsol states of a free atom in the DFT code (1 atoms): 11 s on 8 vCPUs (AMD EPYC).", "PBEsol single points for the adatom's vibrations in the DFT code, 2 runs (65 atoms): 23 to 26 s each on one H100.", "r²SCAN+rVV10 single point of a clean slab, with the search for lower states, in the DFT code (64 atoms): 46 s on one H100.", "r²SCAN+rVV10 states of a free atom in the DFT code (1 atoms): 36 s on 8 vCPUs (AMD EPYC).", "r²SCAN+rVV10 points that settle a minimum, and its search for lower states, in the DFT code, 2 runs (65 atoms): 96 to 114 s each on one H100.", "r²SCAN+rVV10 points that settle a saddle, and its search for lower states, in the DFT code (65 atoms): 160 s on one H100.", "RPBE relaxation of a bulk metal in the DFT code (2 atoms): 9 s on 8 vCPUs (AMD EPYC).", "RPBE relaxation of a clean slab, 2 runs (64 atoms): 153 to 916 s each on 16 vCPUs (Intel Xeon).", "RPBE single point of a clean slab, with the search for lower states, in the DFT code (64 atoms): 42 s on one H100.", "RPBE states of a free atom in the DFT code (1 atoms): 22 s on 8 vCPUs (AMD EPYC 9755).", "RPBE points that settle a minimum, and its search for lower states, in the DFT code, 2 runs (65 atoms): 61 to 63 s each on one H100.", "RPBE points that settle a saddle, and its search for lower states, in the DFT code (65 atoms): 79 s on one H100."]}